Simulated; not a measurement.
{"formula": "NaEuPd2Sn4", "space_group": "Amm2", "property": "electric field gradients and quadrupole couplings", "method": {"name": "r²SCAN", "program": "our DFT code", "known_error": "In our tests on 74 crystals, none a known magnet or with a U, 83 quadrupole couplings lay typically 10% from the measured ones, but small ones can be far off, and in four salts with nearly degenerate d orbitals Fe's Mössbauer splittings were mostly 1.6 to 3 times too large."}, "notes": ["The gradients are for atoms at rest. Vzz is the tensor's principal value of largest size. A coupling is the size of eQVzz/h, for the isotope's tabulated quadrupole moment Q (Stone, IAEA, INDC(NDS)-0833, 2021). A site's number counts its element's sites in the structure's order.", "Spin–orbit coupling is left out, which can move the gradients at and beside Eu and Sn. In our tests it moved some heavy elements' by next to nothing, and Bi's in Bi₂Se₃ by over half.", "We haven't compared a gradient at Eu with measurement, so the known error doesn't cover it.", "The gradients are those of the magnetic state, whose order, uneven filling of the orbitals or slight distortion can give a site a gradient or an asymmetry that the structure's symmetry forbids. Where it makes a site's atoms differ, the largest is given. An NQR line leaves out the hyperfine field of that order, which would split it.", "The remaining notes are on the crystal's structure and ground state.", "r²SCAN puts Eu's filled 4f levels too high, which narrows the gap of a compound of divalent Eu or closes it, and its volume can be 5% too small.", "r²SCAN can choose the wrong magnetic order in a metal."], "caution": "Some of these results are doubtful; see the notes after them.", "values": {"sites": {"Na": {"Vzz_1e21_V_per_m2": -0.48, "asymmetry": 0.51, "Vzz_axis": "along c (towards a neighbouring Pd)", "isotope": "23Na", "quadrupole_coupling_size_MHz": 1.22, "highest_NQR_line_MHz": 0.634}, "Eu": {"Vzz_1e21_V_per_m2": -7.74, "asymmetry": 0.97, "isotope": "151Eu", "quadrupole_coupling_size_MHz": 169, "highest_NQR_line_MHz": 44.9}, "Pd1": {"Vzz_1e21_V_per_m2": -2.68, "asymmetry": 0.24, "isotope": "105Pd", "quadrupole_coupling_size_MHz": 42.7, "highest_NQR_line_MHz": 12.7}, "Pd2": {"Vzz_1e21_V_per_m2": -3.28, "asymmetry": 0.04, "isotope": "105Pd", "quadrupole_coupling_size_MHz": 52.4, "highest_NQR_line_MHz": 15.7}, "Sn1": {"Vzz_1e21_V_per_m2": 16.3, "asymmetry": 0.18}, "Sn2": {"Vzz_1e21_V_per_m2": 7.98, "asymmetry": 0.58}}}, "structure": {"cell": {"a": 7.434, "b": 4.473, "c": 11.232}, "sites": [["Na", "2a", 0, 0, 0], ["Eu", "2b", 0.5, 0, 0.131], ["Pd", "2a", 0, 0, 0.2704], ["Pd", "2b", 0.5, 0, 0.8569], ["Sn", "4c", 0.2007, 0, 0.7109], ["Sn", "4c", 0.2945, 0, 0.4225]], "relaxed_in": "r²SCAN", "starting_structure": "a calculated one from the Open Quantum Materials Database"}, "ground_state": {"method": "r²SCAN", "program": "our DFT code", "energy_above_hull_meV_per_atom": 0, "magnetic_order": "ferromagnetic", "kind_of_order_is_decided_in_this_method": false}, "notes_on_the_results": {"notes": ["The gradient at Pd1 and Pd2 is what is left of large parts that cancel. In our repeats of gradients over 0.3 × 10²¹ V/m² that passed our other checks, our DFT code's and VASP's sizes differed by over a quarter at 3 of 36 sites of Pd and 12 of 55 of Pt.", "At Eu, Pd1, Pd2, Sn1 and Sn2, a coarser mesh of k-points may change the gradient by up to a quarter, or by 0.04 × 10²¹ V/m² where it is small.", "Where the asymmetry is near 1, Vzz's sign and axis say little.", "The remaining notes are on the crystal's structure and ground state.", "The magnetic order is undecided, since the lowest states are too close to rank with confidence.", "Spin–orbit coupling takes the ground state's density of states at the Fermi level from 0.43 to 0.56 per eV per atom."]}, "run_times": {"this_property": ["Our DFT code, r²SCAN single point with electric field gradients, 2 runs (8 atoms, spin-polarised): 93 s (2,160 k-points) and 1.9 min (960 k-points) on 16 vCPUs."]}}